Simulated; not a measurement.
{"series": "Responses to fields and strains: ZrO2 with 2 Mg on cation sites and 2 anion vacancies, in a cell of 32 formula units, as a (111) film", "what_changes": "the strain", "about": "These values are gathered from the members' own records, and the series may have further members that aren't given here. A pair of members is compared in the methods that have both. The methods disagree on it if two put it in opposite orders, each by more than any stated margin, and it's otherwise too close to tell if one is within that margin. Signs are counted likewise. A percentage is null where the mean size is within the margin. Agreement between methods doesn't show that they're right.", "quantities": [{"quantity": "the tetragonal phase's static permittivity normal to the film, with its fourfold axis at about 55° to the film's normal", "methods_and_checks": ["DFT, for one domain at 0 K, from structures that the learned potential PET-MAD proposed. Each functional has its own relaxations. Against measurements, the static permittivity of stress-free cells in r²SCAN+rVV10 had errors of −31 to +145% (8 values) in HfO2 and its alloys and −11 to +27% (6 values) in ZrO2 and its alloys."], "members": [{"member": "-2%", "r²SCAN+rVV10": 37.5, "r²SCAN": 42.3, "PBEsol": 39.8}, {"member": "0%", "r²SCAN+rVV10": 37.5, "r²SCAN": 38.5, "PBEsol": 40.7}, {"member": "2%", "note": "In every method the tetragonal cell has distorted with the cell's own period, and only 40 to 44% of the Hf and Zr that could have eight bonds keep them. That can halve its permittivity.", "r²SCAN+rVV10": 25.2, "r²SCAN": 26.3, "PBEsol": 26.5}], "agreement": {"margin": 0.4, "all methods": {"on_each_member's_sign": {"agree": 3, "disagree": 0}, "on_each_pair's_order": {"agree": 2, "disagree": 1}}, "r²SCAN against r²SCAN+rVV10": {"on_each_member's_sign": {"agree": 3, "disagree": 0}, "on_each_pair's_order": {"agree": 2, "disagree": 0, "too_close_to_tell": 1}, "mean_difference": 2.3, "mean_absolute_difference_as_percent_of_the_mean_size": 6.9, "mean_absolute_difference_in_changes_between_members_as_percent_of_their_mean_size": 30.9}, "PBEsol against r²SCAN+rVV10": {"on_each_member's_sign": {"agree": 3, "disagree": 0}, "on_each_pair's_order": {"agree": 2, "disagree": 0, "too_close_to_tell": 1}, "mean_difference": 2.27, "mean_absolute_difference_as_percent_of_the_mean_size": 6.8, "mean_absolute_difference_in_changes_between_members_as_percent_of_their_mean_size": 15.4}}}]}